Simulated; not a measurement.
{"material": "Sc₂Pt on c-BN(110)", "family": "contacts to nitride semiconductors", "design": {"semiconductor": "c-BN", "face": "(110)", "contact": "Sc2Pt"}, "name": "Sc₂Pt on c-BN(110)", "semiconductor": "c-BN", "semiconductor_face": "(110)", "contact": "Sc2Pt", "contact_structure": "relaxed from COD 2106085", "contact_space_group": "Pnma", "spin": "none, so any magnetic order is left out", "terminating_element": null, "segregated_element": null, "method": "Periodic cells of alternating semiconductor and contact, each with two interfaces and its own orientation of the contact, which takes the strain. The learned potential PET-MAD chose each cell's endings and arrangement. Our DFT code then relaxed all but the semiconductor's middle in r²SCAN (PAW, 480 eV). A barrier joins r²SCAN's Fermi level to the bulk's HSE06 band edges through the electrostatic potential in that middle, with spin–orbit coupling in the valence edge. It and the interface energy are means of the cell's two interfaces. The interface energy is against the bulk semiconductor and the strained contact, whose strain energy is the learned potential's, at the chemical potentials given, which are in the middle of any range that is left free, and against the pure element for any added atoms. That with no reservoir has each cell at the potentials that favour it least, of those that the two crystals allow. A relaxation has settled once its forces are under 0.12 eV/Å and the next step promises under 0.03 eV, or once they are under 0.35 eV/Å and two steps have gained under 0.03 eV.", "check_against_measurements": {"summary": "This method failed its comparison with measurements on such contacts. Against published electron barriers of 13 contacts on GaN and AlN, it was 1.16 eV off (root mean square), though studies of n-type and p-type layers differ by more than that among themselves. Within one study, the difference between two contacts was 1.00 eV off, which is worse than the 0.42 eV of predicting none. AlGaN₂, BN, most compounds and interface energies are unchecked. That comparison came before the search was made to favour stoichiometric faces, and a rerun of most of its cases was still worse than predicting none. The calculated gaps of GaN and AlN are 3.15 and 5.61 eV, against a measured 3.43 (Liu et al., MRS Proceedings) and 6.02 (Physical Review B 82, 075208, 2010). So these values are this method's, and aren't known to be a real contact's.", "properties": {}}, "notes": ["with one cell, the barrier is that of the arrangement found, and another search could give a different one", "every interface is clean and at 0 K; the search lets the outer 3 to 4 Å of each crystal mix, which for a reactive metal can take up most or all of the contact, as that may be only 11 Å thick", "the search is short and can miss the lowest arrangement, and the barriers have no image lowering or band bending", "the k-mesh is shifted to leave out the zone's centre, so states at a band's very edge aren't sampled; a negative barrier means that the Fermi level lies in the band, and its size is rough", "VASP supplied the band edges' small steps from the k-mesh to the true extrema, and the spin–orbit shift", "in choosing the cells, any more or less N than a stoichiometric face has was priced at whichever end of the semiconductor's range of chemical potentials favours it least"], "electron_barrier_eV": 3.81, "hole_barrier_eV": 1.98, "hse06_band_gap_eV": 5.78, "interface_energy_J_per_m2": 1.74, "interface_energy_with_no_reservoir_J_per_m2": 2.97, "values_are": "means over the cells", "cells_without_a_result": 0, "barrier_standard_error_eV": 0.27, "barrier_standard_error_is": "from the 0.27 eV by which such a contact's cells usually scatter", "chemical_potentials_against_the_elements_eV": {"B": -1.32, "N": -1.32, "Sc": -0.81, "Pt": -1.61}, "cells": [{"contact_face": "(001)", "contact_strains_percent": [-1.6, -5.3], "area_angstrom2": 27.7, "formula": "B40N42Pt8Sc18", "electron_barrier_eV": 3.81, "hole_barrier_eV": 1.98, "interface_energy_J_per_m2": 1.74, "k_mesh": [6, 4, 1], "largest_force_eV_per_angstrom": 0.315, "relaxation_settled": true, "thickest_mixed_layer_angstrom": 0.0, "contact_atoms": 26, "contact_atoms_over_3.6_angstrom_from_the_semiconductors": 18, "structure_from_the_learned_potential": {"lattice_angstrom": [[2.555, 3.613, 0.0], [-5.11, 3.613, 0.0], [-3.843, 0.01, 35.951]], "species": ["Pt", "Sc", "Sc", "Sc", "N", "N", "N", "B", "B", "B", "N", "B", "N", "B", "N", "N", "B", "N", "N", "B", "B", "B", "B", "N", "N", "B", "N", "N", "N", "N", "B", "B", "B", "N", "N", "N", "B", "B", "B", "N", "N", "N", "B", "B", "B", "N", "N", "N", "B", "B", "B", "N", "N", "N", "B", "B", "B", "N", "N", "N", "B", "B", "B", "N", "B", "N", "N", "B", "B", "B", "N", "B", "N", "N", "B", "N", "B", "N", "B", "N", "B", "B", "B", "N", "N", "N", "Sc", "Sc", "Sc", "Pt", "Sc", "Pt", "Sc", "Sc", "Pt", "Sc", "Sc", "Pt", "Sc", "Sc", "Pt", "Sc", "Sc", "Pt", "Sc", "Sc", "Pt", "Sc"], "cartesian_positions_angstrom": [[0.138, 2.436, -11.077], [-2.83, 4.416, -10.724], [0.223, 5.092, -10.147], [-2.531, 6.837, -8.985], [-3.683, 4.659, -8.43], [-1.274, 4.469, -8.371], [1.147, 4.542, -8.331], [-2.562, 3.745, -8.206], [-0.029, 3.772, -8.062], [-3.799, 5.417, -7.066], [-0.011, 2.676, -7.056], [-1.291, 1.794, -7.052], [-2.566, 2.726, -7.028], [-1.287, 5.451, -6.965], [-2.536, 6.269, -6.954], [-3.84, 4.508, -5.761], [0.003, -0.013, -5.756], [-1.284, 0.898, -5.762], [-1.265, 4.501, -5.74], [-2.56, 3.623, -5.723], [0.005, 3.606, -5.719], [1.28, 1.803, -4.471], [-1.276, 1.8, -4.476], [0.001, 2.705, -4.47], [-2.555, 2.708, -4.469], [-1.276, 5.422, -4.455], [-2.554, 6.324, -4.461], [-1.278, 4.517, -3.194], [-3.832, 4.517, -3.194], [-1.278, 0.903, -3.194], [-2.555, 3.613, -3.194], [-5.11, 3.613, -3.194], [0.0, 3.613, -3.194], [-2.555, 2.71, -1.916], [-2.555, 6.323, -1.916], [0.0, 2.71, -1.916], [-1.278, 5.42, -1.916], [1.278, 1.807, -1.916], [-1.278, 1.807, -1.916], [-1.278, 4.517, -0.639], [-3.832, 4.517, -0.639], [-1.278, 0.903, -0.639], [-2.555, 3.613, -0.639], [0.0, 0.0, -0.639], [0.0, 3.613, -0.639], [-2.555, 2.71, 0.639], [-2.555, 6.323, 0.639], [0.0, 2.71, 0.639], [-1.278, 5.42, 0.639], [-3.832, 5.42, 0.639], [-1.278, 1.807, 0.639], [-1.278, 4.517, 1.916], [-3.832, 4.517, 1.916], [-1.278, 0.903, 1.916], [-2.555, 3.613, 1.916], [-5.11, 3.613, 1.916], [0.0, 3.613, 1.916], [-2.555, 2.71, 3.194], [-2.555, 6.323, 3.194], [0.0, 2.71, 3.194], [-1.278, 5.42, 3.194], [1.278, 1.807, 3.194], [-1.278, 1.807, 3.194], [-3.836, 4.522, 4.46], [-2.564, 3.617, 4.455], [-1.284, 4.512, 4.466], [-1.277, 0.902, 4.47], [0.002, -0.001, 4.473], [0.0, 3.61, 4.473], [-1.276, 1.81, 5.712], [-2.549, 2.696, 5.734], [-1.286, 5.427, 5.725], [-0.006, 2.708, 5.756], [-2.567, 6.314, 5.761], [1.275, 1.796, 5.751], [-3.822, 4.467, 6.947], [-2.574, 3.648, 6.958], [-1.296, 4.527, 7.024], [-0.022, 3.604, 7.047], [1.261, 4.489, 7.05], [-5.081, 3.612, 7.068], [-1.317, 1.965, 8.061], [-1.29, 5.555, 8.195], [-0.141, 2.735, 8.323], [-2.556, 2.669, 8.362], [-2.406, 6.47, 8.429], [-3.811, 5.036, 8.981], [-1.058, 3.296, 10.139], [-1.558, 6.233, 10.728], [1.404, 4.253, 11.072], [0.689, 1.986, 12.402], [-2.338, 4.101, 12.433], [0.16, 5.049, 13.216], [-2.344, 6.828, 14.322], [0.24, 2.284, 15.111], [-1.917, 3.808, 15.182], [0.956, 4.487, 16.562], [-1.203, 6.013, 16.635], [-3.717, 5.081, 17.418], [-1.166, 3.28, 18.531], [1.345, 4.21, 19.313], [-1.606, 6.3, 19.387], [0.628, 2.008, 20.768], [-2.323, 4.097, 20.838], [0.203, 5.025, 21.629], [-2.396, 6.857, 22.735], [0.217, 2.292, 23.516], [-1.864, 3.791, 23.546]]}, "structure_relaxed_in_r2scan": {"lattice_angstrom": [[2.555, 3.613, 0.0], [-5.11, 3.613, 0.0], [-3.847, -0.012, 36.026]], "species": ["Pt", "Sc", "Sc", "Sc", "N", "N", "N", "B", "B", "B", "N", "B", "N", "B", "N", "N", "B", "N", "N", "B", "B", "B", "B", "N", "N", "B", "N", "N", "N", "N", "B", "B", "B", "N", "N", "N", "B", "B", "B", "N", "N", "N", "B", "B", "B", "N", "N", "N", "B", "B", "B", "N", "N", "N", "B", "B", "B", "N", "N", "N", "B", "B", "B", "N", "B", "N", "N", "B", "B", "B", "N", "B", "N", "N", "B", "N", "B", "N", "B", "N", "B", "B", "B", "N", "N", "N", "Sc", "Sc", "Sc", "Pt", "Sc", "Pt", "Sc", "Sc", "Pt", "Sc", "Sc", "Pt", "Sc", "Sc", "Pt", "Sc", "Sc", "Pt", "Sc", "Sc", "Pt", "Sc"], "cartesian_positions_angstrom": [[0.137, 2.456, -11.089], [-2.863, 4.444, -10.692], [0.237, 5.187, -10.069], [-2.474, 6.852, -8.913], [-3.654, 4.695, -8.419], [-1.245, 4.483, -8.374], [1.166, 4.543, -8.32], [-2.545, 3.7, -8.316], [-0.02, 3.781, -8.04], [-3.796, 5.424, -7.07], [-0.003, 2.694, -7.043], [-1.283, 1.807, -7.046], [-2.56, 2.723, -7.044], [-1.276, 5.446, -6.997], [-2.532, 6.275, -6.929], [-3.84, 4.506, -5.759], [0.003, -0.001, -5.752], [-1.279, 0.904, -5.745], [-1.265, 4.508, -5.743], [-2.562, 3.619, -5.756], [0.009, 3.616, -5.716], [1.283, 1.803, -4.483], [-1.28, 1.807, -4.474], [0.002, 2.704, -4.468], [-2.558, 2.711, -4.471], [-1.28, 5.421, -4.463], [-2.554, 6.324, -4.458], [-1.278, 4.517, -3.194], [-3.832, 4.517, -3.194], [-1.278, 0.903, -3.194], [-2.555, 3.613, -3.194], [-5.11, 3.613, -3.194], [0.0, 3.613, -3.194], [-2.555, 2.71, -1.916], [-2.555, 6.323, -1.916], [0.0, 2.71, -1.916], [-1.278, 5.42, -1.916], [1.278, 1.807, -1.916], [-1.278, 1.807, -1.916], [-1.278, 4.517, -0.639], [-3.832, 4.517, -0.639], [-1.278, 0.903, -0.639], [-2.555, 3.613, -0.639], [0.0, 0.0, -0.639], [0.0, 3.613, -0.639], [-2.555, 2.71, 0.639], [-2.555, 6.323, 0.639], [0.0, 2.71, 0.639], [-1.278, 5.42, 0.639], [-3.832, 5.42, 0.639], [-1.278, 1.807, 0.639], [-1.278, 4.517, 1.916], [-3.832, 4.517, 1.916], [-1.278, 0.903, 1.916], [-2.555, 3.613, 1.916], [-5.11, 3.613, 1.916], [0.0, 3.613, 1.916], [-2.555, 2.71, 3.194], [-2.555, 6.323, 3.194], [0.0, 2.71, 3.194], [-1.278, 5.42, 3.194], [1.278, 1.807, 3.194], [-1.278, 1.807, 3.194], [-3.833, 4.515, 4.453], [-2.552, 3.623, 4.458], [-1.272, 4.521, 4.47], [-1.281, 0.903, 4.468], [-0.002, 0.001, 4.481], [-0.001, 3.612, 4.475], [-1.275, 1.816, 5.712], [-2.544, 2.709, 5.739], [-1.289, 5.439, 5.746], [-0.006, 2.712, 5.75], [-2.568, 6.321, 5.758], [1.28, 1.809, 5.746], [-3.82, 4.475, 6.927], [-2.56, 3.649, 6.992], [-1.289, 4.545, 7.033], [-0.016, 3.62, 7.047], [1.264, 4.506, 7.034], [-5.084, 3.623, 7.068], [-1.313, 1.98, 8.033], [-1.283, 5.512, 8.313], [-0.127, 2.74, 8.318], [-2.539, 2.682, 8.37], [-2.391, 6.507, 8.417], [-3.767, 5.051, 8.91], [-1.058, 3.383, 10.065], [-1.6, 6.253, 10.687], [1.399, 4.263, 11.08], [0.726, 1.96, 12.372], [-2.287, 4.092, 12.452], [0.174, 5.056, 13.192], [-2.329, 6.817, 14.384], [0.229, 2.304, 15.06], [-1.928, 3.827, 15.205], [0.924, 4.522, 16.551], [-1.219, 6.03, 16.735], [-3.756, 5.117, 17.412], [-1.2, 3.309, 18.606], [1.336, 4.221, 19.282], [-1.632, 6.326, 19.466], [0.625, 2.016, 20.814], [-2.327, 4.107, 20.958], [0.224, 5.005, 21.632], [-2.381, 6.854, 22.826], [0.27, 2.273, 23.57], [-1.827, 3.755, 23.646]]}}], "notes_on_the_results": {"notes": ["the search could add or remove atoms at the chemical potentials given, as if from a reservoir, and the interface energy includes what that gained; had the two crystals been their only source, with pure elements left over, the same cells would give 2.97 J/m², or less if those elements reacted in turn"]}, "run_times": ["structure search with the learned potential PET-MAD (108 atoms): 740 s on 16 vCPUs (AMD EPYC).", "r²SCAN relaxation in our DFT code (108 atoms): 147 s on 16 vCPUs (Intel Xeon).", "r²SCAN single point in our DFT code (108 atoms): 183 s on 16 vCPUs (AMD EPYC)."]}